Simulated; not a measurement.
{"formula": "Ca4LuO(BO3)3", "space_group": "Cm", "property": "electronic permittivity and Born charges", "method": {"name": "HSE06 perturbation theory, with the ions held, on the structure from r²SCAN", "program": "dft", "known_error": "In our tests of HSE06 on 19 crystals without moments, the electronic permittivity was typically 2% from the measured one, and at worst 35% too low."}, "notes": ["The indices and the reflectance, at normal incidence, hold well below the gap and above the vibrations, and the polarisability is by Clausius and Mossotti's relation. A single permittivity is a mean over directions, and the single index and the reflectance follow from the mean electronic permittivity. The principal indices are listed lowest first, and the birefringence is their spread.", "Tensors have x along a and y in the plane of a and b, and a Born tensor is that of the atom at its site's listed position, with a row for each direction of the field. An element's sites are numbered in the structure's order.", "The structure's stability wasn't tested in HSE06.", "The remaining notes are on the crystal's structure and ground state.", "The gap in r²SCAN is typically 20 to 30% too narrow, by our tests."], "values": {"electronic_permittivity": 2.91, "refractive_index": 1.71, "principal_refractive_indices": [1.683, 1.716, 1.722], "birefringence": 0.039, "reflectance_below_the_gap": 0.068, "electronic_polarisability_Å3_per_formula_unit": 20.4, "electronic_permittivity_tensor": [[2.94, 0, 0.05], [0, 2.94, 0], [0.05, 0, 2.86]], "born_charges_e": [{"site": "Ca1", "mean": 2.41, "tensor": [[2.5, -0.1, 0.04], [-0.08, 2.34, -0.01], [0.06, -0.04, 2.4]]}, {"site": "Ca2", "mean": 2.37, "tensor": [[2.39, -0.11, 0.04], [-0.1, 2.41, -0.07], [0.03, -0.05, 2.31]]}, {"site": "Lu", "mean": 3.58, "tensor": [[3.13, 0, -0.26], [0, 3.49, 0], [-0.22, 0, 4.12]]}, {"site": "B1", "mean": 2.09, "tensor": [[2.84, 0, 0.56], [0, 2.82, 0], [0.51, 0, 0.61]]}, {"site": "B2", "mean": 1.96, "tensor": [[2.32, -0.38, 0.53], [-0.4, 2.23, 0.74], [0.55, 0.73, 1.34]]}, {"site": "O1", "mean": -2.24, "tensor": [[-2.25, 0, 0.09], [0, -1.84, 0], [0.06, 0, -2.63]]}, {"site": "O2", "mean": -2.01, "tensor": [[-2.82, 0, -0.24], [0, -1.44, 0], [-0.2, 0, -1.78]]}, {"site": "O3", "mean": -1.85, "tensor": [[-2.07, -0.21, -0.44], [-0.21, -1.7, -0.11], [-0.43, -0.11, -1.78]]}, {"site": "O4", "mean": -1.88, "tensor": [[-1.95, 0.4, -0.14], [0.41, -2.31, 0.11], [-0.13, 0.08, -1.37]]}, {"site": "O5", "mean": -1.86, "tensor": [[-1.64, -0.01, -0.12], [0, -2.28, -0.46], [-0.12, -0.48, -1.65]]}, {"site": "O6", "mean": -1.87, "tensor": [[-1.99, 0.33, 0.01], [0.28, -2.21, -0.19], [-0.03, -0.11, -1.4]]}]}, "structure": {"cell": {"a": 8.043, "b": 15.949, "c": 3.487, "beta": 101.05}, "sites": [["Ca", "4b", 0, 0.1116, 0], ["Ca", "4b", 0.1177, 0.3172, 0.3208], ["Lu", "2a", 0.3632, 0, 0.6772], ["B", "2a", 0.7293, 0, 0.3715], ["B", "4b", 0.306, 0.1935, 0.752], ["O", "2a", 0.1943, 0, 0.1], ["O", "2a", 0.5545, 0, 0.2754], ["O", "4b", 0.146, 0.1745, 0.5559], ["O", "4b", 0.3158, 0.4253, 0.4194], ["O", "4b", 0.3318, 0.2677, 0.9531], ["O", "4b", 0.4395, 0.1386, 0.7441]], "relaxed_in": "r²SCAN", "starting_structure": "a calculated one from the Open Quantum Materials Database"}, "ground_state": {"method": "r²SCAN", "program": "dft", "energy_above_hull_meV_per_atom": 7, "magnetic_order": "none"}, "run_times": {"this_property": ["HSE06 single point (18 atoms, 10 k-points): 12 s on 16 vCPUs (AMD EPYC).", "HSE06 DFPT permittivity and Born charges with their ground state (18 atoms, 10 k-points, further k-points of its own for the field's response): 45 s on 16 vCPUs (AMD EPYC).", "Together these used 15 vCPU-minutes."]}}